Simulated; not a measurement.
{"formula": "Zr3Ni6Si2", "space_group": "Im-3m", "property": "orbital make-up of the electronic states", "method": {"name": "r²SCAN, with Löwdin's projections of the states", "program": "our DFT code", "known_error": "In our tests on 61 crystals, our DFT code and VASP agreed within 0.05 eV on a centre and 1 point on a share nine times in ten, but another choice of orbitals often changes a share by 10 to 60% of itself, and typically moves a centre by 0.1 eV, or by 0.3 for an early metal's d and 0.7 for a metal's p."}, "notes": ["Our DFT code projects the states on free atoms' orbitals, made orthogonal by Löwdin's method, and our own script averages over energy, so counts and shares are approximate.", "A shell's centre is the mean energy of the middle 80% of its filled states, over all its element's atoms, and its marks are the means around their 10% and 90% points. Its count includes its share of the bonds, so a formally empty shell has one too.", "Energies are from the Fermi level, and states are counted down to −12 eV, or −17 for Zr 4d and Si 3p. A shell may have gaps between its marks, so its centre is a mean and needn't be a level. Weight in a distant band can pull a mark far out, and the centre too.", "Densities of states are of both spins, and are converged to about 5%, except beside narrow peaks and in dips. Those at the Fermi level are averaged over about 0.1 eV, so beside a steep edge they take in its tail.", "The rest of the states lies in shells that aren't named, such as most elements' outer s, or in no orbital, as between the atoms. Most metals' empty p shells aren't projected on, so their neighbours' counts and shares take in part of that weight."], "caution": "The crystal's structure or ground state is in some doubt; see the notes after the results.", "structure": {"cell": {"a": 8.435}, "sites": [["Zr", "12e", 0.2809, 0, 0], ["Ni", "24h", 0, 0.3357, 0.3357], ["Si", "8c", 0.25, 0.25, 0.25]], "relaxed_in": "r²SCAN", "starting_structure": "a calculated one from the Alexandria database"}, "values": {"filled_shells": {"Zr 4d": {"electrons_per_atom": 3.1, "centre_eV": -2.41, "lower_mark_eV": -5.6, "upper_mark_eV": -0.3}, "Ni 3d": {"electrons_per_atom": 8.8, "centre_eV": -2.4, "lower_mark_eV": -4.1, "upper_mark_eV": -1.0}, "Si 3p": {"electrons_per_atom": 3.2, "centre_eV": -4.08, "lower_mark_eV": -6.3, "upper_mark_eV": -0.8}}, "states_at_the_fermi_level_per_eV_per_atom": 0.78, "mean_states_per_eV_per_atom_in_ranges_from_the_fermi_level": {"−1.5 to 0 eV": 1.02, "−0.3 to 0 eV": 0.76, "0 to 0.3 eV": 0.73, "0 to 1.5 eV": 0.57}, "shares_at_the_fermi_level_percent": {"Ni 3d": 50, "Zr 4d": 31, "Si 3p": 12, "the rest": 7}, "states_at_the_fermi_level_per_eV_per_atom_of_its_element": {"Zr 4d": 0.88, "Ni 3d": 0.71, "Si 3p": 0.53}}, "ground_state": {"method": "r²SCAN", "program": "our DFT code", "energy_above_hull_meV_per_atom": 10, "magnetic_order": "ferromagnetic", "kind_of_order_is_decided_in_this_method": false}, "notes_on_the_results": {"notes": ["Within 1.5 eV of the Fermi level the density of states, per eV and atom and averaged over about 0.1 eV, is highest (1.92) at the lower end of that range. Within 1.5 eV of the Fermi level it is lowest (0.41) at +1.05 eV.", "The remaining notes are on the crystal's structure and ground state.", "The magnetic order is undecided, since the lowest states are too close to rank with confidence. DFT often gives a metal weak moments that the real one lacks, so this one's may not be real."]}, "run_times": {"this_property": ["Our DFT code, r²SCAN single point with density of states (22 atoms, 6×6×6 k-mesh, 11×11×11 k-mesh for the density of states, spin-polarised): 1.7 min on 16 vCPUs (Intel Xeon)."]}}